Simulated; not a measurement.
{"formula": "GdP", "space_group": "Fm-3m", "property": "plasma frequency and Fermi velocity", "method": {"name": "r²SCAN", "program": "The DFT code and BoltzTraP2 26.3.1", "known_error": "In our tests on 28 metals, its plasma frequencies missed the measured ones by 13% in the median and were mostly too high, most of all in the magnets Fe and FeSn, at 1.7 and 2.6 times the measured."}, "notes": ["BoltzTraP2 interpolated the bands from 213 irreducible k-points. The sums over the Fermi surface are at 300 K, without spin–orbit coupling. The plasma frequency is Drude's, unscreened. All electrons are taken to have one mean free path λ, which isn't calculated. Correlations that make electrons heavier are left out.", "These are the figures of the magnetic order that is given, and can change much with that order.", "The remaining notes are on the crystal's structure and ground state.", "r²SCAN can choose the wrong magnetic order in a metal."], "caution": "Some of these results are doubtful; see the notes after them.", "values": {"plasma_frequency_eV": 1.49, "rms_fermi_velocity_1e5_m_per_s": 5.11, "resistivity_times_mean_free_path_1e-16_ohm_m2": 119}, "measured": ["Measured: plasma energy 1.53 eV (single crystal, 300 K, free-electron part after removing interband transitions; sample-dependent carrier density, Kramers-Kronig reflectivity analysis).", "Measured: plasma energy 1.53 eV (rocksalt, single crystal, 298 K, free-carrier part, interband transitions subtracted, reflectivity)."], "structure": {"cell": {"a": 5.744}, "sites": [["Gd", "4a", 0, 0, 0], ["P", "4b", 0.5, 0.5, 0.5]], "relaxed_in": "r²SCAN", "starting_structure": "a calculated one from the Materials Project"}, "ground_state": {"method": "r²SCAN", "program": "dft", "energy_above_hull_meV_per_atom": 0, "magnetic_order": "antiferromagnetic", "kind_of_order_is_decided_in_this_method": false}, "notes_on_the_results": {"notes": ["On their own k-mesh, these sums have 0.077 states per eV and atom at the Fermi level.", "In this method it has few carriers, whose number rests on a slight overlap of the bands, so these figures are only rough.", "The remaining notes are on the crystal's structure and ground state.", "The magnetic order is undecided, since the lowest states are too close to rank with confidence."]}, "run_times": {"this_property": ["r²SCAN single point with band energies, 3 runs (4 atoms, 2,048 k-points, spin-polarised): from 10 s (bands at 98 k-points) to 14 s (bands at 213 k-points) on 16 vCPUs, summing to 35 s.", "BoltzTraP2, band interpolation and Boltzmann transport, 2 runs (4 atoms, 8 bands): 8 s (213 irreducible k-points) and 9 s (98 irreducible k-points) on 4 vCPUs (Intel Xeon).", "Together these used 10 vCPU-minutes."]}}